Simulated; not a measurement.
{"formula": "Eu2Ir3Ga9", "space_group": "Cmcm", "property": "Mössbauer parameters", "of": {"nucleus": "151Eu"}, "method": {"name": "r²SCAN", "program": "dft", "known_error": "In our tests its isomer shifts missed 26 measured ones by 1.3 mm/s on average, of a range of 14."}, "notes": ["The parameters are for atoms at rest. Velocities are for the γ ray of 21.54 keV. The coupling is eQVzz, for the ground level's tabulated quadrupole moment Q of +903 mb (Stone, IAEA, INDC(NDS)-0833, 2021).", "The isomer shift is against EuF₃, from the density at the nucleus by a straight line that is fitted to the measured shifts of 26 sites. It spreads the shifts of Eu(II) about half as widely again as they are measured. For Eu(III) it has held only in oxides and a fluoride. Beside Cl and Br, r²SCAN left that ion partly divalent, and its shift 4 mm/s too low. We haven't compared this nucleus's calculated couplings with measured ones.", "Spin–orbit coupling is left out, which can move the gradients at and beside Eu and Ir. In our tests it moved some heavy elements' by next to nothing, and Bi's in Bi₂Se₃ by over half.", "The gradients are those of the magnetic state, whose order, uneven filling of the orbitals or slight distortion can give a site a gradient or an asymmetry that the structure's symmetry forbids.", "In a metal, Eu that is really trivalent or of intermediate valence can come out too nearly divalent, with a shift that is several mm/s too low.", "The remaining notes are on the crystal's structure and ground state.", "r²SCAN puts Eu's filled 4f levels too high, which narrows the gap of a compound of divalent Eu or closes it, and its volume can be 5% too small. It also binds trivalent Eu too weakly, by about 0.6 eV for each Eu atom beyond its usual error, in our test against measurement.", "r²SCAN can choose the wrong magnetic order in a metal."], "values": {"sites": {"Eu": {"isomer_shift_mm_per_s": -8.0, "quadrupole_coupling_mm_per_s": -3.44, "Vzz_1e21_V_per_m2": -2.74, "asymmetry": 0.22, "Vzz_axis": "along c (towards a neighbouring Ga)"}}}, "structure": {"cell": {"a": 13.029, "b": 7.568, "c": 9.688}, "sites": [["Eu", "8g", 0.1647, 0.1672, 0.25], ["Ir", "4a", 0, 0, 0], ["Ir", "8e", 0.3294, 0, 0], ["Ga", "4c", 0, 0.8701, 0.25], ["Ga", "8f", 0, 0.3358, 0.0608], ["Ga", "8g", 0.1033, 0.5611, 0.25], ["Ga", "16h", 0.1654, 0.1688, 0.574]], "relaxed_in": "r²SCAN", "starting_structure": "a calculated one from the Materials Project"}, "ground_state": {"method": "r²SCAN", "program": "dft", "energy_above_hull_meV_per_atom": 0, "magnetic_order": "antiferromagnetic"}, "notes_on_the_results": {"notes": ["No hyperfine field is given, since in our tests at Eu and Gd its contact part was 3 to 8 times the whole measured field."]}, "run_times": {"this_property": ["r²SCAN single point with electric field gradients, 2 runs (28 atoms, spin-polarised): 2.5 min (144 k-points) and 4.2 min (240 k-points) on 16 vCPUs (AMD EPYC)."]}}